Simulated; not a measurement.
{"subject": "Diffusion of one Ru adatom on Cu(100) with a quarter monolayer of S", "series": ["Adatoms on Cu(100) with a quarter monolayer of S, in which the adatom changes", "Ru adatoms on Cu(100), with a quarter monolayer of an adsorbate, in which the adsorbate changes"], "substrate": "The cell has Cu₈₀S₄ and one adatom, in 10.07 × 10.07 Å at 90°, and is 24.2 Å high. It was cut from the fcc crystal (a = 3.561 Å in r²SCAN+rVV10), with close-packed rows along x, and its lowest 32 atoms are held. The added element's arrangement is a chosen model, p(2×2) and begun in the fourfold hollows, and wasn't compared with others, such as mixed, clustered or misfitted ones. The clean slab was relaxed in each semilocal method, also from one random shake, which found nothing lower by over 0.02 eV. No other reconstruction was tried, whatever the real face does.", "method": {"r²SCAN+rVV10": "Plane-wave PAW in the DFT code, with a cutoff of 450 eV (the middle of a smooth one), 3 × 3 k-points centred on Γ, Gaussian smearing of 0.15 eV extrapolated to zero, and a dipole correction. Spin is collinear, with a free moment. Each site and saddle is converged to 0.03 eV/Å on DFT's own forces, and each saddle's DFT curvature along its path is negative or nearly zero, unless a doubt says otherwise. Forces had an SCF tolerance of 1e-6 eV an atom, which is looser than the default. Each energy had the default, and the program's search for lower electronic states.", "PBEsol": "Converged in the same way at its own lattice constant (+0.1%), with a cutoff of 420 eV. Its points began at r²SCAN+rVV10's, and it had no search of its own for other sites or paths.", "RPBE": "Converged in the same way at its own lattice constant (+3.2%), with a cutoff of 420 eV. Its points began at r²SCAN+rVV10's, and it had no search of its own for other sites or paths.", "search": "The learned potential PET-MAD-S v1.6.0, corrected to this case's 36 r²SCAN+rVV10 points, proposed the structures. From 10 unlike places it found 4 sites and traced 5 paths between sites. Exchange with the surface's atoms isn't covered. Every energy here is DFT's, but which sites a saddle joins, and the stability of each point in other directions, rest on that corrected potential.", "left_out": "The energies have no zero-point or thermal part, and no spin–orbit coupling. The cell is neutral, and the surface has no defects but those named."}, "known_errors": ["No measurement on a strained, capped, alloyed or partly covered metal was compared. Against 87 measured barriers on flat faces, mostly of metals, r²SCAN+rVV10's median error is 26% (0.08 eV), more often too high than too low, which misses our mark of 20%. Between cases that share an adatom or a substrate and differ by over 0.1 eV, it has the right order in 169 of 186 pairs, with a mean error of 47% of the mean difference. The measurements have errors too, and those of different laboratories sometimes differ severalfold. On the 67 that all three have, the median errors are 25% in r²SCAN+rVV10, 26% in PBEsol and 19% in RPBE.", "Against 26 measured adsorption energies of metal atoms, nearly all on metals, r²SCAN+rVV10's median error is 26% (0.53 eV; always guessing the measured median gives 15%), and it binds too strongly in 21. That misses our mark of 10%.", "A harder search from other starts, begun on another potential, was made for 24 random cases of this sort. It changed none of 31 barriers by over 0.03 eV, and 2 more had a value in only one of the searches. Rearranged structures are only met by chance, and it met one over 0.1 eV below the usual search's lowest in 1 of those cases. In one its lowest site was 1.6 eV (20%) higher.", "In 15 random cases on flat metals, two more layers with a finer k-mesh and more vacuum changed barriers by a mean of 0.01 eV (2% of their mean size) and at most 0.03 eV, and adsorption energies by a mean of 0.04 eV (1% or less of their mean size) and at most 0.14 eV. In 1 case the larger cell gave no barrier. In one more the two cells' lowest sites were unlike structures, 2.8 eV apart.", "In 11 random cases on flat metals, a wider cell changed barriers by a mean of 0.01 eV (3% of their mean size) and at most 0.07 eV, and adsorption energies by a mean of 0.04 eV (1% of their mean size) and at most 0.11 eV. In one more the two cells' lowest sites were unlike structures, 1.1 eV apart."], "meanings": "An adsorption energy is from the clean slab and the free atom, and is negative where the atom binds. A barrier for hopping is the highest saddle on the lowest route that was found from the adatom's lowest site to a copy of it, less that site's energy. A structure counts as rearranged, and not as a site, if an atom of the slab has left its place, or if the adatom lies over 2 Å below where it would touch the slab from above (by covalent radii). The capping S isn't counted in that height, so a site may lie between the caps or under them. At a site the S may have moved to the next hollow, but not off the slab.", "energies_eV": {"barrier for hopping, in the easiest direction": {"r²SCAN+rVV10": 1.149, "PBEsol": 1.565, "RPBE": 1.287}, "adsorption energy": {"r²SCAN+rVV10": -4.409, "PBEsol": -5.34, "RPBE": -3.761}}, "agreement_between_methods": ["The barrier for hopping spans 0.416 eV among these 3 methods, or 31% of their mean size.", "The adsorption energy spans 1.579 eV among these 3 methods, or 35% of their mean size.", "They agree on the sign of each energy that more than one of them gives."], "rates_per_second": {"about": "At 25, 100, 250 and 400 °C, for crossing one copy of that saddle from the site that its barrier counts from, by transition-state theory with no tunnelling or recrossing. Every method takes r²SCAN+rVV10's prefactors, which treat the adatom alone, on a held slab, as a quantum harmonic oscillator. The prefactors haven't been checked against measurements, and an error of 0.1 eV in a barrier changes a rate 49-fold at 25 °C and 5.6-fold at 400 °C.", "hopping, in the easiest direction": {"prefactor": "5.7e12, 5.6e12, 5.6e12, 5.5e12 (from vibrations of 3.5, 4.2 and 5.4 THz at the site, and 2.9 and 4.9 THz across the saddle)", "r²SCAN+rVV10": "2.1e-7, 1.7e-3, 4.7e1, 1.4e4", "PBEsol": "2.0e-14, 4.1e-9, 4.7e-3, 1.1e1", "RPBE": "9.9e-10, 2.3e-5, 2.2e0, 1.3e3", "fastest_over_slowest": "1.1e7, 4.2e5, 1.0e4, 1.3e3"}}, "routes_in_r²SCAN+rVV10": {"barrier for hopping, in the easiest direction": "Routes of this height span the whole plane. On the corrected potential one of them has 2 moves, of 2.5 and 2.5 Å, and advances by (0.0, -5.0) Å."}, "sites_and_saddles_in_r²SCAN+rVV10": {"lowest site": {"place": "a fourfold hollow", "nearest_neighbours_A": "2 S at 2.35, 4 Cu at 2.55", "height_over_the_clean_slab's_outermost_atom_A": 0.41, "most_displaced_atom_of_the_slab": "S, by 0.24 Å", "adatom's_Bader_charge_e": 0.34, "adatom's_Hirshfeld_moment_muB": 1.96, "cell's_moment_muB": 2.22, "change_in_the_work_function_eV": -0.4, "atoms_around_the_adatom_A": "Ru 0.00 0.00 0.00; S 0.00 2.34 -0.25; S 0.00 -2.34 -0.25; Cu -1.33 -1.24 -1.78; Cu 1.33 -1.24 -1.78; Cu -1.33 1.25 -1.78; Cu 1.33 1.25 -1.78; Cu 0.00 0.00 -3.56"}, "saddle of the hop": {"energy_over_the_lowest_site_eV": 1.149, "place": "0.3 Å from a bridge", "nearest_neighbours_A": "1 Cu at 2.41, 1 Cu at 2.42, 1 S at 2.63, 1 S at 2.80, 1 Cu at 2.87", "height_over_the_clean_slab's_outermost_atom_A": 0.39, "most_displaced_atom_of_the_slab": "S, by 0.35 Å", "adatom's_Bader_charge_e": 0.39, "adatom's_Hirshfeld_moment_muB": 2.5, "cell's_moment_muB": 2.89, "change_in_the_work_function_eV": -0.43, "adatom's_rough_share_of_the_motion_along_the_path": 0.83, "atoms_around_the_adatom_A": "Ru 0.00 0.00 0.00; Cu -0.38 1.25 -2.03; Cu -0.37 -1.35 -1.98; S -1.43 2.19 -0.26; S -1.48 -2.36 -0.28; Cu 2.06 1.17 -1.61; Cu 2.07 -1.28 -1.62; Cu -2.89 1.20 -1.72; Cu -2.89 -1.31 -1.72; Cu 0.95 -0.06 -3.53; Cu -1.68 -0.06 -3.60; Cu -0.35 3.72 -1.69"}, "other site 1": {"energy_over_the_lowest_site_eV": 0.997, "place": "a fourfold hollow", "nearest_neighbours_A": "2 Cu at 2.49, 2 Cu at 2.50", "height_over_the_clean_slab's_outermost_atom_A": 0.37, "most_displaced_atom_of_the_slab": "Cu, by 0.04 Å", "adatom's_Bader_charge_e": 0.25, "adatom's_Hirshfeld_moment_muB": 2.55, "cell's_moment_muB": 2.95, "change_in_the_work_function_eV": -0.45, "atoms_around_the_adatom_A": "Ru 0.00 0.00 0.00; Cu -1.26 1.27 -1.74; Cu -1.26 -1.27 -1.74; Cu 1.27 -1.26 -1.74; Cu 1.27 1.27 -1.73; Cu 0.01 0.00 -3.45; S -2.52 -2.52 -0.33; S -2.52 2.52 -0.33; S 2.53 -2.52 -0.33; S 2.52 2.52 -0.33"}}, "clean_surface": {"work_function_eV": {"r²SCAN+rVV10": 5.3, "PBEsol": 5.19, "RPBE": 5.06}}, "free_atom": {"moment_muB": {"r²SCAN+rVV10": 4.0, "PBEsol": 4.0, "RPBE": 4.0}}, "notes_on_the_results": {"doubts": ["The methods give the adatom unlike spins at its lowest site, with 2.0 μB in r²SCAN+rVV10, 0.2 μB in PBEsol and 1.4 μB in RPBE."]}, "run_times": ["r²SCAN+rVV10 relaxation of a bulk metal in the DFT code (1 atoms): 8 s on 8 vCPUs (AMD EPYC).", "r²SCAN+rVV10 relaxation of a clean slab (84 atoms): 412 s on 16 vCPUs (AMD EPYC).", "search for sites and paths on the learned potential PET-MAD-S v1.6.0 (85 atoms): 1,152 s on 8 vCPUs (AMD EPYC).", "r²SCAN+rVV10 single points that steer the search in the DFT code, 11 runs (85 atoms): 187 to 532 s each on 16 vCPUs (AMD EPYC, AMD EPYC 9755, Intel Xeon, Intel Xeon 6975P-C).", "search for sites and paths on the learned potential PET-MAD-S v1.6.0, corrected to the DFT points so far, 6 runs (85 atoms): 299 to 828 s each on 8 vCPUs (AMD EPYC, Intel Xeon).", "r²SCAN+rVV10 points that settle a minimum, and its search for lower states, in the DFT code, 2 runs (85 atoms): 552 to 1,080 s each on 16 vCPUs (Intel Xeon).", "r²SCAN+rVV10 points that settle a saddle, and its search for lower states, in the DFT code, 3 runs (85 atoms): 566 to 2,760 s each on 16 vCPUs (AMD EPYC, Intel Xeon).", "r²SCAN+rVV10 single point of a clean slab, with the search for lower states, in the DFT code (84 atoms): 518 s on 16 vCPUs (AMD EPYC).", "r²SCAN+rVV10 states of a free atom in the DFT code (1 atoms): 40 s on 8 vCPUs (AMD EPYC).", "r²SCAN+rVV10 single points for the adatom's vibrations in the DFT code, 2 runs (85 atoms): 1,097 to 1,415 s each on 16 vCPUs (AMD EPYC 9755, Intel Xeon 6975P-C).", "PBEsol relaxation of a bulk metal in the DFT code (1 atoms): 7 s on 8 vCPUs (AMD EPYC).", "PBEsol relaxation of a clean slab, 2 runs (84 atoms): 27 to 349 s each on 16 vCPUs (AMD EPYC).", "PBEsol single point of a clean slab, with the search for lower states, in the DFT code (84 atoms): 480 s on 16 vCPUs (AMD EPYC).", "PBEsol states of a free atom in the DFT code (1 atoms): 14 s on 8 vCPUs (AMD EPYC).", "PBEsol points that settle a minimum, and its search for lower states, in the DFT code (85 atoms): 3,376 s on 16 vCPUs (Intel Xeon).", "PBEsol points that settle a saddle, and its search for lower states, in the DFT code (85 atoms): 964 s on 16 vCPUs (Intel Xeon).", "RPBE relaxation of a bulk metal in the DFT code (1 atoms): 6 s on 8 vCPUs (AMD EPYC).", "RPBE relaxation of a clean slab, 2 runs (84 atoms): 31 to 368 s each on 16 vCPUs (AMD EPYC).", "RPBE single point of a clean slab, with the search for lower states, in the DFT code (84 atoms): 488 s on 16 vCPUs (AMD EPYC).", "RPBE states of a free atom in the DFT code (1 atoms): 16 s on 8 vCPUs (AMD EPYC).", "RPBE points that settle a minimum, and its search for lower states, in the DFT code (85 atoms): 478 s on 16 vCPUs (Intel Xeon).", "RPBE points that settle a saddle, and its search for lower states, in the DFT code (85 atoms): 1,191 s on 16 vCPUs (Intel Xeon)."]}